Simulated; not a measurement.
{"formula": "K2Tl3GaI6", "space_group": "C2/m", "property": "orbital make-up of the electronic states", "method": {"name": "r²SCAN+rVV10, with Löwdin's projections of the states", "program": "our DFT code", "known_error": "In our tests on 61 crystals, our DFT code and VASP agreed within 0.05 eV on a centre and 1 point on a share nine times in ten, but another choice of orbitals often changes a share by 10 to 60% of itself, and typically moves a centre by 0.1 eV, or by 0.3 for an early metal's d and 0.7 for a metal's p."}, "notes": ["Our DFT code projects the states on free atoms' orbitals, made orthogonal by Löwdin's method, and our own script averages over energy, so counts and shares are approximate.", "A shell's centre is the mean energy of the middle 80% of its filled states, over all its element's atoms, and its marks are the means around their 10% and 90% points. Its count includes its share of the bonds, so a formally empty shell has one too.", "Energies are from the valence-band top, and states are counted down to −17 eV. A shell may have gaps between its marks, so its centre is a mean and needn't be a level. Weight in a distant band can pull a mark far out, and the centre too.", "The shares of the highest filled and the lowest empty state are means over any states that are degenerate with them. Those within 0.3 eV can differ, since a flatter band nearby can outweigh that state.", "The rest of the states lies in shells that aren't named, such as most elements' outer s, or in no orbital, as between the atoms. Most metals' empty p shells aren't projected on, so their neighbours' counts and shares take in part of that weight.", "These states are calculated without spin–orbit coupling, which would split I 5p and Tl 6p.", "The remaining notes are on the crystal's structure and ground state.", "Without spin–orbit coupling, the gap in r²SCAN+rVV10 of a halide of Tl or Pb is typically about 10% too narrow.", "With spin–orbit coupling a gap in r²SCAN+rVV10 is usually too narrow, so it needn't be nearer the real one than the gap without."], "values": {"filled_shells": {"K 3p": {"electrons_per_atom": 6.0, "centre_eV": -13.31, "lower_mark_eV": -13.4, "upper_mark_eV": -13.1}, "Tl 6s": {"electrons_per_atom": 2.0, "centre_eV": -4.23, "lower_mark_eV": -5.1, "upper_mark_eV": -0.7}, "Tl 6p": {"electrons_per_atom": 0.9, "centre_eV": null, "lower_mark_eV": null, "upper_mark_eV": -1.4}, "Ga 4s": {"electrons_per_atom": 2.0, "centre_eV": -3.38, "lower_mark_eV": -4.9, "upper_mark_eV": -0.2}, "Ga 4p": {"electrons_per_atom": 1.0, "centre_eV": null, "lower_mark_eV": null, "upper_mark_eV": -1.3}, "I 5p": {"electrons_per_atom": 5.4, "centre_eV": -1.7, "lower_mark_eV": -3.2, "upper_mark_eV": -0.8}}, "shares_within_0.3_eV_of_the_valence_band_top_percent": {"I 5p": 63, "Ga 4s": 24, "Tl 6s": 8, "Tl 6p": 3, "the rest": 2}, "shares_within_0.3_eV_of_the_conduction_band_bottom_percent": {"Tl 6p": 47, "Ga 4p": 34, "I 5p": 4, "the rest": 14}, "shares_of_the_highest_filled_state_percent": {"I 5p": 63, "Ga 4s": 25, "Tl 6s": 10, "Tl 6p": 1, "the rest": 1}, "shares_of_the_lowest_empty_state_percent": {"Tl 6p": 43, "Ga 4p": 40, "I 5p": 2, "the rest": 15}}, "structure": {"cell": {"a": 21.312, "b": 4.865, "c": 9.802, "beta": 103.68}, "sites": [["K", "4i", 0.3357, 0, 0.1665], ["Tl", "2a", 0, 0, 0], ["Tl", "4i", 0.3305, 0, 0.6613], ["Ga", "2c", 0, 0, 0.5], ["I", "4i", 0.1596, 0, 0.5832], ["I", "4i", 0.1677, 0, 0.0851], ["I", "4i", 0.4977, 0, 0.7362]], "relaxed_in": "r²SCAN+rVV10", "starting_structure": "a calculated one from the Alexandria database"}, "ground_state": {"method": "r²SCAN+rVV10", "program": "our DFT code", "energy_above_hull_meV_per_atom": 50, "magnetic_order": "none"}, "notes_on_the_results": {"notes": ["Part of Tl 6p lies far down, among the s bands, which pull its lower mark down to −11.9 eV, and can pull its centre too, which comes out at −3.48 eV, so neither is given as a value.", "Part of Ga 4p lies far down, among the s bands, which pull its lower mark down to −11.9 eV, and can pull its centre too, which comes out at −3.18 eV, so neither is given as a value.", "The highest energy at which K 3p holds most of the states is −13.24 eV, and the next band begins 1.00 eV above that."]}, "run_times": {"this_property": ["Our DFT code, r²SCAN+rVV10 single point with density of states (12 atoms, 108 k-points, 864-point k-mesh for the density of states): 70 s on 16 vCPUs (Intel Xeon)."]}}